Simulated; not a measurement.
{"formula": "Mn5Sb4", "space_group": "I4/m", "property": "plasma frequency and Fermi velocity", "method": {"name": "r²SCAN", "program": "The DFT code and BoltzTraP2 26.3.1", "known_error": "In our tests on 28 metals, its plasma frequencies missed the measured ones by 13% in the median and were mostly too high, most of all in the magnets Fe and FeSn, at 1.7 and 2.6 times the measured."}, "notes": ["BoltzTraP2 interpolated the bands from 1076 irreducible k-points. The sums over the Fermi surface are at 300 K, without spin–orbit coupling. The plasma frequency is Drude's, unscreened. All electrons are taken to have one mean free path λ, which isn't calculated. Correlations that make electrons heavier are left out.", "These are the figures of the magnetic order that is given, and can change much with that order.", "The remaining notes are on the crystal's structure and ground state.", "r²SCAN can give a metal moments that are too large, or that the real one lacks, and can choose the wrong order.", "r²SCAN's large moments on Mn made several metals' volumes over 5% too large in our tests."], "values": {"plasma_frequency_eV": 2.76, "rms_fermi_velocity_1e5_m_per_s": 4.63, "resistivity_times_mean_free_path_1e-16_ohm_m2": 33.0, "lowest_plasma_frequency_eV": 2.1, "highest_plasma_frequency_eV": 3.75, "resistivity_times_mean_free_path_along_best_axis_1e-16_ohm_m2": 19.7, "resistivity_times_mean_free_path_along_worst_axis_1e-16_ohm_m2": 50.0, "spin_polarisation_of_current_percent": 87}, "structure": {"cell": {"a": 10.09, "c": 3.976}, "sites": [["Mn", "2a", 0, 0, 0], ["Mn", "8h", 0.3133, 0.4049, 0], ["Sb", "8h", 0.0798, 0.2654, 0]], "relaxed_in": "r²SCAN", "starting_structure": "a calculated one from the Alexandria database"}, "ground_state": {"method": "r²SCAN", "program": "dft", "energy_above_hull_meV_per_atom": 68, "magnetic_order": "ferrimagnetic"}, "notes_on_the_results": {"notes": ["The plasma frequency is 2.10 eV in the ab plane and 3.75 along c, with a root mean square of 2.76.", "The resistivity times λ is 50.0 × 10⁻¹⁶ Ω m² in the ab plane and 19.7 along c, with a harmonic mean of 33.0.", "The mean plasma frequency is 2.66 eV for the majority spin and 0.71 eV for the minority spin, which add in squares. In these sums the two spins have 0.25 and 0.06 states per eV and atom, with root-mean-square velocities of 4.95 and 2.80 × 10⁵ m/s. With one relaxation time, the current's spin polarisation is 87%, in favour of the majority spin."]}, "run_times": {"this_property": ["r²SCAN single point with band energies, 8 runs (9 atoms, 648 k-points, spin-polarised): from 11 s (bands at 56 k-points) to 40 s (bands at 538 k-points) on 16 vCPUs (AMD EPYC), summing to 4.4 min.", "BoltzTraP2, band interpolation and Boltzmann transport, 4 runs (9 atoms, 12 bands): from 6 s (56 irreducible k-points) to 10 s (1,076 irreducible k-points) on 4 vCPUs, summing to 29 s.", "Together these used 72 vCPU-minutes."]}}